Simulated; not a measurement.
{"material": "amorphous SiO₂/largely crystalline HfO₂ with an oxide layer of 50% Dy and 50% Ga", "family": "dipole layers between amorphous silica and largely crystalline hafnia", "design": {"dopant": "Ga", "codopant": "Dy", "share": 50}, "added_cations_1e14_per_cm2": {"Dy": 3.63, "Ga": 3.63}, "method": "Learned potentials made this structure. NEP89 quenched the two films, and PET-MAD relaxed them, and then, with every mass set to 25 u, melted the middle of the stack at 5000 K, held it at 3200 K for 4.5 ps, cooled it to 1400 K in 9 ps and then to 100 K, and relaxed it. r²SCAN in our DFT code at 500 eV (PAW, Γ point, dipole correction) then relaxed it for up to 12 steps, towards 0.12 eV/Å. Atoms tagged 0 stayed where the potentials put them, and those tagged 2 moved as one body. The undoped stacks' and crystalline oxides' values were calculated beforehand in our DFT code, with the same PAW files. A threshold shift is the vacuum step of a blank, which is the same stack with a layer of HfO₂, less this stack's. The learned potential is poor for open 4f shells, so it melted Y in place of Dy, and only the DFT relaxation tells the two apart. There Dy is trivalent, with its 4f electrons held in the core, so their levels are left out of the gap.", "check_against_measurements": "This method missed its check: for six elements, differences between mean shifts were 0.32 V off, where 0.25 was allowed and predicting no change gives 0.44. That supports a large change's direction, and not its size. The other quantities are unchecked. Measured with Dy alone, in other stacks: about −0.25 V from a 1 nm cap, of which an unknown share reached the interface (Van Elshocht et al., Journal of Vacuum Science and Technology B 27, 209, 2009). No measured shift was compared for Ga.", "limits": "There is no silicon channel, gate metal or fixed charge, and the layer was put at the interface by hand. The potentials have no explicit long-range electrostatics. PET-MAD's energies favour large dipoles more than r²SCAN's do, so it probably exaggerates differences between layers. The slab's free faces can set its gap. The melt's height is fixed by an assumed volume for each oxide, which the added thickness mostly repeats.", "note": "This is one small glass. Its step scatters from glass to glass by 0.6 to 1.2 V, depending on the layer, so only the mean of many is a prediction. A state's shares are as our DFT code divides it among the atoms, and another division would give other shares.", "caution": "Some of these results are doubtful; see the notes after them.", "zero_of_the_shifts": "The blank only adds HfO₂ to HfO₂, which should shift nothing, yet its vacuum step lies 0.26 ± 0.05 V from that of the stack with no layer, for an unknown cause. So the zero of these shifts is unsure by about that much, and those from the blank were mostly more negative than the measured ones. This layer's mean shift is negative from the blank and positive from the stack with no layer, so the calculation doesn't show which way it moves a threshold.", "threshold_shift_of_all_cells_V": {"mean": -0.204, "standard_error": 0.069, "cells": 127, "mean_from_the_stack_with_no_layer": 0.061}, "r2SCAN": {"vacuum_step_hafnia_less_silica_eV": -1.398, "slab_gap_eV": 3.667, "highest_filled_state_shares": {"O": 0.95, "Si": 0.02, "Hf": 0.0, "Ga": 0.0, "Dy": 0.02}, "lowest_empty_state_shares": {"O": 0.4, "Si": 0.0, "Hf": 0.59, "Ga": 0.0, "Dy": 0.0}, "threshold_shift_V": 0.344, "largest_force_left_eV_per_angstrom": 0.096, "dopants": {"Dy": {"effective_coordination_number": 5.15, "oxygen_bond_angstrom": 2.272, "share_of_its_oxygens_on_Si": 0.42, "share_of_its_oxygens_on_Hf": 0.63}, "Ga": {"effective_coordination_number": 4.16, "oxygen_bond_angstrom": 1.856, "share_of_its_oxygens_on_Si": 0.36, "share_of_its_oxygens_on_Hf": 0.86}}, "Si_O_Si_bridges": 39, "oxygens_on_one_Si": 18, "O_O_bonds": 0}, "structure_from_the_learned_potentials": {"cell_angstrom": [10.5, 10.5, 29.0], "elements": "O Si O O O Si Si Si Si O O Si O O Si O O Si O O O Si O O O O O Si Si Si O O O O O Si O Si O Si O O O Si Si O O O Si Si O O Si O Si O O O O O O Si O O Si O O O O O O Si Hf O O Hf O Hf O Hf O O Hf O Hf O O O O O Hf Hf Hf O O Hf O O O Hf O Hf O Hf O O O O Hf Hf Hf Hf O Hf O O O Hf O O O O O Hf O Hf O O O O Hf O O O O Hf O O O O O Hf O O O Ga Ga O O Dy Dy Dy O Ga Dy Ga O O O O O O O O", "tags": "00010110100001111010110111100011010001011100000110011110100001100101011122221121112222111111222122112222111122111222211221212211111221112122221111111111111111111111", "positions_angstrom": [[9.705, 2.914, 5.391], [5.353, 4.503, 6.802], [2.316, 9.972, 5.916], [5.966, 5.428, 10.622], [0.91, 6.389, 7.731], [9.773, 5.863, 11.804], [6.473, 1.466, 11.106], [0.956, 6.766, 6.132], [4.612, 10.277, 15.948], [6.154, 0.969, 7.997], [7.594, 1.298, 5.829], [10.492, 2.656, 8.541], [0.578, 3.699, 7.446], [8.264, 5.425, 12.163], [3.174, 2.799, 18.905], [1.622, 7.66, 9.806], [1.877, 10.222, 10.341], [9.18, 1.547, 6.168], [5.714, 0.204, 10.355], [6.654, 5.392, 6.422], [9.198, 2.856, 12.521], [2.227, 1.35, 10.105], [1.204, 1.643, 8.919], [3.042, 9.88, 15.769], [0.472, 5.393, 14.948], [9.404, 3.514, 16.359], [1.955, 2.604, 11.171], [7.882, 5.614, 7.428], [3.874, 9.891, 6.452], [2.011, 6.292, 8.917], [10.016, 7.056, 13.04], [7.578, 7.943, 10.662], [5.508, 2.968, 6.285], [0.494, 4.828, 11.864], [10.183, 0.298, 5.818], [0.75, 9.684, 6.381], [4.953, 0.424, 5.75], [8.719, 7.568, 9.569], [9.308, 1.839, 7.766], [1.913, 4.248, 11.283], [9.791, 8.848, 9.823], [3.07, 4.792, 12.218], [0.666, 5.363, 5.309], [6.073, 1.426, 6.432], [3.725, 6.947, 6.614], [9.153, 5.271, 6.583], [5.13, 4.514, 8.423], [2.058, 4.938, 9.775], [9.448, 1.889, 11.286], [10.303, 4.247, 6.124], [4.221, 5.457, 6.157], [9.792, 2.881, 10.001], [0.946, 9.123, 9.518], [5.515, 8.844, 15.883], [6.303, 4.301, 9.54], [3.804, 10.355, 8.016], [4.816, 3.446, 14.251], [2.442, 7.147, 5.678], [4.506, 8.368, 6.377], [0.769, 9.697, 8.014], [0.193, 8.203, 5.915], [9.845, 6.52, 14.686], [9.75, 0.056, 14.404], [7.91, 7.113, 8.078], [4.909, 0.551, 8.966], [7.21, 8.193, 13.358], [7.689, 4.542, 8.649], [6.35, 2.836, 10.236], [3.37, 6.848, 8.211], [3.787, 1.567, 9.681], [9.641, 6.371, 10.238], [5.842, 2.226, 14.194], [0.921, 6.47, 23.252], [0.912, 2.468, 21.684], [0.92, 4.993, 21.868], [4.419, 1.216, 23.265], [0.829, 9.204, 17.764], [4.563, 6.062, 19.97], [2.67, 5.32, 23.685], [0.764, 0.1, 19.347], [6.055, 4.388, 20.026], [0.71, 3.887, 18.155], [6.168, 3.879, 22.158], [6.17, 0.068, 23.691], [0.917, 1.213, 23.264], [7.916, 10.247, 21.87], [6.39, 6.896, 19.598], [6.132, 6.326, 16.064], [2.592, 9.472, 19.888], [1.091, 2.329, 15.257], [7.632, 4.578, 16.217], [9.516, 2.712, 18.461], [7.919, 6.469, 23.255], [4.415, 7.717, 21.677], [0.919, 10.248, 21.863], [8.022, 10.451, 19.523], [2.667, 2.51, 23.639], [7.914, 2.47, 21.679], [7.921, 4.085, 18.293], [6.284, 7.694, 17.663], [6.171, 7.759, 23.632], [7.918, 1.218, 23.263], [4.42, 10.244, 21.876], [2.669, 3.878, 22.163], [9.655, 4.118, 20.089], [4.65, 8.53, 18.595], [9.715, 9.242, 19.87], [9.671, 1.247, 19.932], [6.168, 9.131, 22.16], [9.668, 9.134, 22.149], [6.755, 6.616, 11.959], [1.273, 4.05, 16.162], [0.086, 1.126, 17.629], [4.419, 6.464, 23.26], [2.662, 7.762, 23.63], [9.661, 2.514, 23.641], [7.914, 7.719, 21.67], [0.91, 5.386, 19.533], [7.241, 2.804, 14.879], [9.67, 5.324, 23.682], [4.418, 4.993, 21.869], [4.69, 2.197, 19.149], [9.669, 7.765, 23.62], [9.731, 7.79, 17.877], [4.415, 2.466, 21.68], [2.667, 9.13, 22.155], [0.931, 6.483, 17.795], [6.159, 10.044, 20.122], [2.603, 6.559, 19.88], [4.344, 6.066, 17.965], [7.998, 5.581, 19.648], [9.67, 0.07, 23.68], [6.169, 5.318, 23.683], [9.734, 6.604, 19.635], [9.908, 7.734, 15.782], [4.348, 10.497, 19.338], [2.664, 0.068, 23.684], [2.778, 3.997, 19.965], [7.918, 4.997, 21.867], [0.921, 7.719, 21.666], [6.166, 2.51, 23.634], [9.667, 3.881, 22.164], [4.786, 0.321, 17.454], [8.095, 6.446, 17.669], [5.85, 3.772, 16.986], [4.337, 4.708, 16.69], [6.275, 2.992, 18.643], [8.415, 5.763, 14.824], [5.208, 6.387, 13.403], [0.95, 0.124, 15.853], [2.632, 7.874, 18.086], [9.088, 9.552, 12.534], [3.078, 3.436, 17.397], [3.986, 4.97, 13.724], [9.41, 2.248, 14.464], [6.094, 7.523, 14.64], [2.426, 1.378, 19.143], [8.026, 0.974, 11.11], [6.064, 1.698, 12.651], [5.251, 0.882, 14.942], [7.558, 1.624, 18.503], [10.336, 0.607, 11.685], [3.105, 5.122, 15.402], [7.87, 9.021, 18.0]]}, "structure_after_r2SCAN": {"cell_angstrom": [10.5, 10.5, 29.0], "elements": "O Si O O O Si Si Si Si O O Si O O Si O O Si O O O Si O O O O O Si Si Si O O O O O Si O Si O Si O O O Si Si O O O Si Si O O Si O Si O O O O O O Si O O Si O O O O O O Si Hf O O Hf O Hf O Hf O O Hf O Hf O O O O O Hf Hf Hf O O Hf O O O Hf O Hf O Hf O O O O Hf Hf Hf Hf O Hf O O O Hf O O O O O Hf O Hf O O O O Hf O O O O Hf O O O O O Hf O O O Ga Ga O O Dy Dy Dy O Ga Dy Ga O O O O O O O O", "tags": "00010110100001111010110111100011010001011100000110011110100001100101011122221121112222111111222122112222111122111222211221212211111221112122221111111111111111111111", "positions_angstrom": [[9.705, 2.914, 5.391], [5.353, 4.503, 6.802], [2.316, 9.972, 5.916], [5.947, 5.426, 10.599], [0.91, 6.389, 7.731], [9.793, 5.846, 11.678], [6.499, 1.451, 11.035], [0.956, 6.766, 6.132], [4.528, 10.273, 15.716], [6.154, 0.969, 7.997], [7.594, 1.298, 5.829], [10.492, 2.656, 8.541], [0.578, 3.699, 7.446], [8.29, 5.393, 12.021], [3.187, 2.765, 18.639], [1.637, 7.656, 9.812], [1.934, 10.214, 10.323], [9.18, 1.547, 6.168], [5.707, 0.179, 10.341], [6.654, 5.392, 6.422], [9.13, 2.828, 12.447], [2.238, 1.349, 10.096], [1.204, 1.643, 8.919], [3.001, 9.805, 15.442], [0.47, 5.424, 14.74], [9.44, 3.569, 16.128], [1.977, 2.598, 11.159], [7.882, 5.614, 7.428], [3.874, 9.891, 6.452], [2.011, 6.292, 8.917], [10.018, 7.087, 12.856], [7.633, 7.949, 10.616], [5.508, 2.968, 6.285], [0.5, 4.806, 11.787], [10.183, 0.298, 5.818], [0.75, 9.684, 6.381], [4.953, 0.424, 5.75], [8.757, 7.568, 9.514], [9.308, 1.839, 7.766], [1.917, 4.238, 11.207], [9.825, 8.848, 9.845], [3.093, 4.854, 12.061], [0.666, 5.363, 5.309], [6.073, 1.426, 6.432], [3.725, 6.947, 6.614], [9.153, 5.271, 6.583], [5.13, 4.514, 8.423], [2.036, 4.898, 9.693], [9.444, 1.889, 11.21], [10.303, 4.247, 6.124], [4.221, 5.457, 6.157], [9.794, 2.933, 9.976], [0.979, 9.128, 9.516], [5.506, 8.905, 15.694], [6.304, 4.298, 9.525], [3.804, 10.355, 8.016], [4.856, 3.514, 14.072], [2.442, 7.147, 5.678], [4.506, 8.368, 6.377], [0.769, 9.697, 8.014], [0.193, 8.203, 5.915], [9.854, 6.556, 14.498], [9.701, -0.019, 14.19], [7.91, 7.113, 8.078], [4.909, 0.551, 8.966], [7.218, 8.244, 13.211], [7.689, 4.542, 8.649], [6.351, 2.823, 10.187], [3.37, 6.848, 8.211], [3.797, 1.578, 9.668], [9.676, 6.348, 10.113], [5.83, 2.256, 14.077], [0.923, 6.43, 22.977], [0.914, 2.428, 21.409], [0.922, 4.953, 21.593], [4.421, 1.176, 22.989], [0.852, 9.192, 17.516], [4.53, 6.013, 19.691], [2.672, 5.279, 23.409], [0.772, 0.09, 19.08], [6.06, 4.339, 19.764], [0.739, 3.862, 17.916], [6.17, 3.839, 21.883], [6.173, 0.027, 23.415], [0.919, 1.172, 22.988], [7.919, 10.206, 21.594], [6.378, 6.837, 19.338], [6.15, 6.389, 15.875], [2.574, 9.445, 19.633], [1.046, 2.277, 15.011], [7.638, 4.636, 16.016], [9.535, 2.706, 18.208], [7.921, 6.428, 22.979], [4.417, 7.676, 21.401], [0.921, 10.208, 21.587], [8.027, 10.459, 19.262], [2.669, 2.469, 23.363], [7.916, 2.429, 21.403], [7.937, 4.061, 18.053], [6.304, 7.726, 17.456], [6.173, 7.719, 23.357], [7.92, 1.177, 22.987], [4.422, 10.204, 21.6], [2.671, 3.837, 21.887], [9.666, 4.093, 19.827], [4.654, 8.502, 18.393], [9.719, 9.228, 19.597], [9.683, 1.245, 19.669], [6.17, 9.091, 21.885], [9.67, 9.093, 21.873], [6.796, 6.611, 11.885], [1.23, 4.004, 15.901], [0.073, 1.097, 17.354], [4.421, 6.424, 22.984], [2.664, 7.722, 23.354], [9.663, 2.473, 23.365], [7.916, 7.679, 21.394], [0.917, 5.374, 19.28], [7.224, 2.788, 14.78], [9.672, 5.284, 23.407], [4.42, 4.952, 21.594], [4.703, 2.166, 18.882], [9.671, 7.724, 23.344], [9.748, 7.788, 17.67], [4.417, 2.425, 21.404], [2.669, 9.09, 21.879], [0.919, 6.476, 17.567], [6.174, 10.041, 19.853], [2.587, 6.558, 19.629], [4.27, 6.041, 17.706], [8.002, 5.562, 19.405], [9.672, 0.029, 23.405], [6.171, 5.277, 23.407], [9.737, 6.584, 19.415], [9.941, 7.778, 15.574], [4.326, 10.469, 19.133], [2.666, 0.027, 23.408], [2.828, 3.993, 19.682], [7.92, 4.956, 21.592], [0.923, 7.678, 21.39], [6.168, 2.47, 23.358], [9.669, 3.841, 21.888], [4.593, 0.292, 17.232], [8.123, 6.432, 17.443], [5.85, 3.85, 16.777], [4.282, 4.668, 16.458], [6.279, 2.976, 18.375], [8.406, 5.831, 14.626], [5.208, 6.443, 13.262], [0.92, 0.038, 15.58], [2.642, 7.858, 17.813], [9.064, 9.504, 12.302], [3.066, 3.352, 17.117], [4.0, 5.03, 13.559], [9.34, 2.143, 14.36], [6.076, 7.601, 14.473], [2.41, 1.378, 18.945], [8.044, 0.951, 10.981], [6.114, 1.679, 12.572], [5.17, 0.937, 14.788], [7.56, 1.607, 18.217], [10.359, 0.621, 11.544], [3.058, 5.122, 15.184], [7.881, 9.022, 17.76]]}, "notes_on_the_results": {"known_limit": "Where our DFT code holds a lanthanide's 4f shell in the core, it uses pslibrary's PAW files with an added f projector. That projector was set by agreement with VASP, so a repeat in VASP isn't wholly independent. "}, "run_times": ["melt and quench of 2 cells with the learned potential PET-MAD, 64 runs (164 atoms): 2,379 to 7,115 s each on 4 vCPUs (AMD EPYC, Intel Xeon).", "r²SCAN relaxation in our DFT code, 128 runs (164 atoms): 133 to 1,207 s each on 16 vCPUs (AMD EPYC, Intel Xeon).", "HSE06 single point in our DFT code, 4 runs (164 atoms): 446 to 975 s each on 16 vCPUs (AMD EPYC, Intel Xeon)."]}